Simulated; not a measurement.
{"formula": "Cs4K2SbAs", "space_group": "P-6m2", "property": "band gap under pressure", "method": {"name": "r²SCAN+rVV10, from cells of slightly less and more volume with the shape and atoms relaxed, at 0 K", "program": "dft", "known_error": "In our tests of r²SCAN on nine mostly stiff crystals without moments, the gap's dE/d ln V was on average 1.0 eV from the measured one and its dE/dP 7 meV per GPa, though a soft crystal's error per GPa can be many times that."}, "notes": ["The slopes leave out spin–orbit coupling, which can change them."], "caution": "The crystal's structure or ground state is in some doubt; see the notes after the results.", "values": {"gap_slope_with_pressure_meV_per_GPa": 85.2, "gap_slope_with_log_volume_eV": -1.08, "least_direct_gap_slope_with_log_volume_eV": -1.62, "hydrostatic_bulk_modulus_GPa": 12.6}, "structure": {"cell": {"a": 6.042, "c": 11.67}, "sites": [["Cs", "2g", 0, 0, 0.3389], ["Cs", "2h", "1/3", "2/3", 0.1714], ["K", "1e", "2/3", "1/3", 0], ["K", "1f", "2/3", "1/3", 0.5], ["Sb", "1a", 0, 0, 0], ["As", "1d", "1/3", "2/3", 0.5]], "relaxed_in": "r²SCAN+rVV10", "starting_structure": "a calculated one from the Open Quantum Materials Database"}, "ground_state": {"method": "r²SCAN+rVV10", "program": "dft", "energy_above_hull_meV_per_atom": 13, "band_gap_eV": 0.45, "band_gap_with_spin_orbit_eV": 0.43, "magnetic_order": "none"}, "notes_on_the_results": {"notes": ["With 2% less and more volume (steps of 0.02 in ln V), and the shape and atoms relaxed, the pressure changes by +0.26 and −0.24 GPa, which is a bulk modulus of 12.6 GPa. Each 1% of volume changes a by 0.32% and c by 0.36%.", "The r²SCAN+rVV10 gap changes by +21 meV when squeezed and by −22 meV when stretched, so dE/d ln V is −1.08 eV and dE/dP is 85.2 meV per GPa.", "The least direct gap changes by +33 meV when squeezed and by −32 meV when stretched, so its dE/d ln V is −1.62 eV and its dE/dP is 128.6 meV per GPa.", "The remaining notes are on the crystal's structure and ground state.", "In r²SCAN+rVV10, a gap as narrow as this crystal's is often half the real one, or less."]}, "run_times": {"this_property": ["r²SCAN+rVV10 relaxation in a fixed cell, 5 runs (8 atoms, 144 k-points): from 8 s (1 step) to 12 s (3 steps) on 16 vCPUs, summing to 49 s.", "r²SCAN+rVV10 single point with band energies, 3 runs (8 atoms, 75 k-points, bands at 34 k-points): 21 to 22 s each on 4 vCPUs (Intel Xeon), summing to 65 s.", "Together these used 17 vCPU-minutes."]}}